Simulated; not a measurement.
{"property": "how strain changes a hop's barrier", "host": "fcc Pt", "formula": "Pt", "defect": "Zn on a site of Pt paired with a vacancy of Pt", "symbol": "Zn_Pt–v_Pt", "method": "Plane-wave PAW DFT, in a supercell of 108 sites with 4×4×4 k-points, Methfessel–Paxton smearing of 0.2 eV and the defect's own symmetry, at 0 K and without vibrations, dispersion or spin–orbit coupling. The starts are the lowest form and the highest saddle of the lowest path for long-range travel that a search with elastic bands had found in r²SCAN, without strain and with an older build. That path keeps the vacancy within 4.0 Å of the guest. PBEsol relaxed the atoms to 0.005 eV/Å without strain, and to 0.01 at each strain of the series. The saddle, to twice those forces, came from a minimum-mode search on 2×2×2 k-points that tested its curvature and order once but not its ends, and was mostly followed by relaxations across that mode and our own Newton steps along it. r²SCAN and RPBE each moved the atoms again, without strain. Each method has its own lattice and elastic constants, and its cutoff's middle is 390 eV in PBEsol, 570 eV in r²SCAN and 390 eV in RPBE. Each relaxed cell was searched for lower electronic states of that symmetry. A strained one starts from the unstrained structure and magnetic order, so another form may come lower under strain. Dipoles come from the stress less the perfect supercell's, averaged over the defect's own symmetry.", "known_error": "This kind missed its check against measurements. The main methods missed five measured migration volumes, all small and four of them in metals, by 93% of their mean size on average, and one in its sign. PBEsol came within 15% on average of ten activation volumes of diffusion in Cu, Ag, Au and Al, but those are mostly the vacancy's formation. Five interstitials' anisotropies at rest in bcc metals came within 4% on average, though four were measured only as one range. No compound or saddle's anisotropy was checked. The k-mesh suits the barrier and the migration volume, in which its error mostly cancels, but is coarse for each state's own relaxation volume and dipole. ", "definitions": "Strain and stress are positive in tension. The conventional cell's a lies along x and its b in the plane of x and y, and tensors are listed as xx, yy, zz, yz, xz and xy. The elastic dipole is minus the formation energy's slope in the strain, with the atoms' chemical potentials fixed. The relaxation volume is that energy's slope in the pressure, where 1 Å³ is 6.24 meV/GPa. It's the crystal's change of volume at a fixed number of sites. An atom's listed neighbours are only its nearest, and may leave out bonds that are over about a tenth longer. So these volumes and the series leave out the new site that a vacancy's atom may take elsewhere, which its formation volume and enthalpy would include. The barrier is the saddle's energy over the lowest form's, which needn't lie beside it, and leaves out the defect's formation. The migration dipole is the saddle's less the mean over the lowest form's orientations, and a positive migration volume means that pressure raises the barrier. Under biaxial strain the crystal is a film on the named plane with a free face, and under uniaxial stress a bar along the named direction with free sides, both by linear elasticity. Slopes are for the printed orientation under each equivalent plane or direction. The series takes at each sign the one that lowers the energy most, as if the defect could turn, and does so for the form and the saddle separately, so it gives the easiest copy of this hop, which needn't be enough for long-range travel. The barrier's slopes hold only while a strain splits the lowest form's orientations by less than kT.", "notes": ["Another path's top lay within 0.15 eV of this saddle, and could come lower under strain.", "r²SCAN has no value for the lowest form, since the perfect supercell fell into another electronic state.", "r²SCAN has no value for the saddle, since the perfect supercell fell into another electronic state."], "host_crystal": {"space_group": "Fm-3m", "a_b_c_Å": {"PBEsol": [3.918, 3.918, 3.918], "r²SCAN": [3.94, 3.94, 3.94], "RPBE": [3.992, 3.992, 3.992]}, "volume_per_atom_Å3": {"PBEsol": 15.03, "r²SCAN": 15.29, "RPBE": 15.91}, "bulk_modulus_GPa": {"PBEsol": 288, "r²SCAN": 272, "RPBE": 231}, "elastic_constants_in_PBEsol_GPa": {"C11": 359, "C12": 253, "C44": 76}}, "lowest_form": {"structure_in_PBEsol": {"point_group_within_0.04_Å": "4mm", "in_words": "One Zn has 12 Pt at 2.72 to 2.75 Å, and lies on a site of Pt, which in the perfect crystal has 12 neighbours at a mean 2.77 Å. A site of Pt, which in the perfect crystal has 12 neighbours at a mean 2.77 Å, is empty, with 12 Pt at 2.69 to 2.70 Å from its middle.", "nearest_atoms_Å": ["Zn 1.96 0.00 0.00", "Pt -1.94 1.90 1.90", "Pt -1.94 -1.90 1.90", "Pt -1.94 1.90 -1.90", "Pt -1.94 -1.90 -1.90", "Pt -0.02 1.89 0.00", "Pt -0.02 0.00 1.89", "Pt -3.86 1.91 0.00", "Pt -3.86 0.00 1.91", "Pt -0.02 -1.89 0.00", "Pt -0.02 0.00 -1.89", "Pt -3.86 -1.91 0.00", "Pt -3.86 0.00 -1.91", "Pt 1.94 1.92 1.92", "Pt 1.94 -1.92 1.92", "Pt 1.94 1.92 -1.92", "Pt 1.94 -1.92 -1.92", "Pt 3.90 1.94 0.00", "Pt 3.90 0.00 1.94", "Pt 3.90 -1.94 0.00"]}, "Bader_charges_and_volumes_in_PBEsol": "Zn +0.73 e and 9.7 Å³", "elastic_dipole_eV": {"PBEsol": [-15.5, -15.3, -15.3, 0.0, 0.0, 0.0], "RPBE": [-12.5, -12.2, -12.2, 0.0, 0.0, 0.0]}, "relaxation_volume_Å3": {"PBEsol": -8.5, "RPBE": -8.6}}, "saddle": {"structure_in_PBEsol": {"point_group_within_0.04_Å": "m", "in_words": "One Zn has 12 Pt at 2.64 to 2.93 Å, and lies 0.16 Å from a site of Pt, which in the perfect crystal has 12 neighbours at a mean 2.77 Å. One Pt lies between the sites, with 4 Pt at 2.54 Å. A site of Pt, which in the perfect crystal has 12 neighbours at a mean 2.77 Å, is empty, with 6 Pt at 2.58 to 2.72 Å, 1 Zn at 2.61 Å and 4 Pt at 2.89 to 2.90 Å from its middle. A site of Pt, which in the perfect crystal has 12 neighbours at a mean 2.77 Å, is empty, with 7 Pt at 2.58 to 2.72 Å and 4 Pt at 2.88 to 2.91 Å from its middle.", "nearest_atoms_Å": ["Zn -0.66 -2.11 0.00", "Pt 0.22 0.69 0.00", "Pt -0.76 -0.31 2.12", "Pt 1.20 1.70 2.12", "Pt -0.76 -0.31 -2.12", "Pt 1.20 1.70 -2.12", "Pt -2.50 -0.21 0.00", "Pt 2.99 1.59 0.00", "Pt 1.12 3.54 0.00", "Pt 3.06 -2.14 0.00", "Pt -2.63 3.56 0.00", "Pt 1.16 -2.17 1.94", "Pt 1.16 -2.17 -1.94", "Pt 1.15 -4.12 0.00", "Pt -2.65 1.67 1.94", "Pt -2.65 1.67 -1.94", "Pt 3.08 -0.27 1.95", "Pt 3.08 -0.27 -1.95", "Pt -0.75 3.59 1.95", "Pt -0.75 3.59 -1.95"]}, "Bader_charges_and_volumes_in_PBEsol": "Zn +0.73 e and 10.2 Å³; Pt +0.01 e and 17.9 Å³", "elastic_dipole_eV": {"PBEsol": [-13.9, -12.7, -3.2, 0.0, 0.0, -1.4], "RPBE": [-10.8, -9.7, -2.1, 0.0, 0.0, -1.4]}, "relaxation_volume_Å3": {"PBEsol": -5.5, "RPBE": -5.2}}, "hop": {"largest_moves_between_its_ends": "Pt by (1.8, -1.9, 0.0) Å", "barrier_eV": {"PBEsol": 1.41, "RPBE": 1.16}, "migration_dipole_eV": {"PBEsol": [1.4, 2.6, 12.1, 0.0, 0.0, -1.4], "RPBE": [1.6, 2.6, 10.3, 0.0, 0.0, -1.4]}, "migration_volume_Å3": {"PBEsol": 3.0, "RPBE": 3.4}, "slopes_of_the_barrier": {"meV_per_%_of_biaxial_strain": {"(1 1 1), (1 1 -1)": {"PBEsol": -63, "RPBE": -57}, "(1 -1 -1), (1 -1 1)": {"PBEsol": -21, "RPBE": -15}}, "meV_per_%_of_strain_under_uniaxial_stress": {"[1 0 0]": {"PBEsol": 47, "RPBE": 38}, "[0 1 0]": {"PBEsol": 30, "RPBE": 23}, "[0 0 1]": {"PBEsol": -105, "RPBE": -85}}}, "classical_rates_with_an_assumed_prefactor_of_1e13_per_s": {"at_400_°C": {"log10_of_hops_per_s": {"PBEsol": 2.5, "RPBE": 4.3}, "factor_at_1_GPa_of_pressure": {"PBEsol": 0.73, "RPBE": 0.7}, "range_of_the_methods_in_decades": 1.9}}}, "agreement_of_the_methods": "Each of the defect's volumes and slopes has 2 methods. Of the 8 that aren't close to zero, they agree on every sign, and their range is a median 15% of the largest size.", "series_in_PBEsol": {"hydrostatic_pressure": {"volume_change_%": [-1.5, 0.0, 1.5], "pressure_GPa": [4.5, 0.0, -4.13], "lowest_form": {"mean_distance_from_Zn_to_its_12_nearest_Pt_Å": [2.719, 2.734, 2.749], "mean_distance_from_an_empty_site_of_Pt_to_its_neighbours_Å": [2.682, 2.697, 2.713]}, "saddle": {"mean_distance_from_Zn_to_its_12_nearest_Pt_Å": [2.755, 2.77, 2.785], "mean_distance_from_an_empty_site_of_Pt_to_its_neighbours_less_any_that_has_left_its_site_Å": [2.739, 2.753, 2.768]}, "barrier_eV": [1.488, 1.406, 1.327]}, "biaxial_strain_on_(1 1 1)_unless_another_is_named": {"strain_%": [-2.0, -1.0, 0.0, 1.0, 2.0], "stress_GPa": [-8.05, -3.65, 0.0, 3.17, 6.1], "volume_change_per_unit_strain": 0.78, "lowest_form": {"mean_distance_from_Zn_to_its_12_nearest_Pt_Å": [2.719, 2.726, 2.734, 2.741, 2.749], "mean_distance_from_an_empty_site_of_Pt_to_its_neighbours_Å": [2.68, 2.689, 2.697, 2.705, 2.713]}, "saddle": {"plane": ["(1 -1 -1)", "(1 -1 -1)", null, "(1 1 1)", "(1 1 1)"], "mean_distance_from_Zn_to_its_12_nearest_Pt_Å": [2.757, 2.763, 2.77, 2.779, 2.788], "mean_distance_from_an_empty_site_of_Pt_to_its_neighbours_less_any_that_has_left_its_site_Å": [2.736, 2.744, 2.753, 2.759, 2.766]}, "barrier_eV": [1.388, 1.415, 1.406, 1.341, 1.268]}, "uniaxial_stress_along_[1 0 0]_unless_another_is_named": {"strain_%": [-1.0, 0.0, 1.0], "stress_GPa": [-1.44, 0.0, 1.56], "volume_change_per_unit_strain": 0.17, "lowest_form": {"direction": ["[1 0 0]", null, "[0 1 0]"], "mean_distance_from_Zn_to_its_12_nearest_Pt_Å": [2.731, 2.734, 2.735], "mean_distance_from_an_empty_site_of_Pt_to_its_neighbours_Å": [2.695, 2.697, 2.699]}, "saddle": {"direction": ["[1 0 0]", null, "[0 0 1]"], "mean_distance_from_Zn_to_its_12_nearest_Pt_Å": [2.771, 2.77, 2.773], "mean_distance_from_an_empty_site_of_Pt_to_its_neighbours_less_any_that_has_left_its_site_Å": [2.752, 2.753, 2.755]}, "barrier_eV": [1.358, 1.406, 1.3]}}, "run_times": ["PBEsol relaxation and search for lower states of the perfect supercell, in the DFT code (108 atoms): 98 s on 32 vCPUs (AMD EPYC).", "PBEsol relaxation and search for lower states, in the DFT code (107 atoms): 1,104 s on 32 vCPUs (Intel Xeon).", "PBEsol relaxations and searches for lower states under strain of the perfect supercell, in the DFT code, 6 runs (108 atoms): 255 to 573 s each on 32 vCPUs (AMD EPYC, AMD EPYC 9755).", "PBEsol relaxations and searches for lower states under strain, in the DFT code, 3 runs (107 atoms): 309 to 2,363 s each on 32 vCPUs (AMD EPYC, Intel Xeon).", "PBEsol saddle search, in the DFT code (107 atoms): 825 s on 32 vCPUs (Intel Xeon).", "PBEsol saddle search and search for lower states, in the DFT code (107 atoms): 357 s on 32 vCPUs (AMD EPYC).", "PBEsol saddle searches and searches for lower states under strain, in the DFT code, 3 runs (107 atoms): 832 to 2,332 s each on 32 vCPUs (AMD EPYC, Intel Xeon).", "PBEsol saddle searches and searches for lower states under strain, in the DFT code, in which at least one calculation stopped for want of memory (107 atoms): 1,811 s on 32 vCPUs (AMD EPYC).", "r²SCAN relaxation and search for lower states of the perfect supercell, in the DFT code (108 atoms): 297 s on 32 vCPUs (AMD EPYC).", "r²SCAN relaxation and search for lower states, in the DFT code (107 atoms): 1,775 s on 32 vCPUs (AMD EPYC 9755).", "r²SCAN saddle search and search for lower states, in the DFT code (107 atoms): 9,421 s on 32 vCPUs (Intel Xeon).", "RPBE relaxation and search for lower states of the perfect supercell, in the DFT code (108 atoms): 120 s on 32 vCPUs (AMD EPYC).", "RPBE relaxation and search for lower states, in the DFT code (107 atoms): 841 s on 32 vCPUs (Intel Xeon).", "RPBE saddle search and search for lower states, in the DFT code (107 atoms): 1,270 s on 32 vCPUs (Intel Xeon)."]}